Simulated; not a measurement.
{"material": "Zr₃Cu₄Si₂ on CdSe(000-1)", "family": "metallic compounds on III–V and II–VI semiconductors", "design": {"semiconductor": "CdSe", "face": "(000-1)", "contact": "Zr3Cu4Si2"}, "name": "Zr₃Cu₄Si₂ on CdSe(000-1)", "semiconductor": "CdSe", "semiconductor_face": "(000-1)", "contact": "Zr3Cu4Si2", "contact_structure": "relaxed from COD 1539121", "contact_space_group": "P-62m", "spin": "none, so any magnetic order is left out", "terminating_element": null, "segregated_element": null, "method": "Periodic cells of alternating semiconductor and contact, each with two interfaces and its own orientation of the contact, which takes the strain. The learned potential PET-MAD chose each cell's endings and arrangement. Our DFT code then relaxed all but the semiconductor's middle in r²SCAN (PAW, 480 eV). A barrier joins r²SCAN's Fermi level to the bulk's HSE06 band edges through the electrostatic potential in that middle, with spin–orbit coupling in the valence edge. It is the named face's, and the interface energy is the mean of that face's and the opposite one's. The interface energy is against the bulk semiconductor and the strained contact, whose strain energy is the learned potential's, at the chemical potentials given, which are in the middle of any range that is left free, and against the pure element for any added atoms. That with no reservoir has each cell at the potentials that favour it least, of those that the two crystals allow. A relaxation has settled once its forces are under 0.12 eV/Å and the next step promises under 0.03 eV, or once they are under 0.35 eV/Å and two steps have gained under 0.03 eV.", "check_against_measurements": {"summary": "This method failed its comparison with measurements on such contacts. Against 47 published barriers of cleanly laid contacts on III–V crystals, nearly all pure metals and two on an antimony-covered face, it was 0.30 eV off (root mean square), and 0.19 eV too low on average. The difference between two contacts on one crystal was 0.22 eV off, which is worse than the 0.17 eV of predicting none, though the difference between two semiconductors under one metal did beat that. These compounds, the ordered alloys and interface energies are unchecked. So these values are this method's, and aren't known to be a real contact's.", "properties": {}}, "notes": ["on this polar face the barrier is rough, as the potential's slope in the semiconductor's middle is followed in a straight line to the face", "every interface is clean and at 0 K; the search lets the outer 3 to 4 Å of each crystal mix, which for a reactive metal can take up most or all of the contact, as that may be only 11 Å thick", "the search is short and can miss the lowest arrangement, and the barriers have no image lowering or band bending", "the k-mesh is shifted to leave out the zone's centre, so states at a band's very edge aren't sampled; a negative barrier means that the Fermi level lies in the band, and its size is rough", "VASP supplied the band edges' small steps from the k-mesh to the true extrema, and the spin–orbit shift", "the search could add or remove outer atoms, so the element that meets the contact needn't be the one that usually ends this face", "the comparison with measurements above has no II–VI crystal; in a separate one, electron barriers on ZnS, ZnTe and CdTe were nearly 0.4 eV too low"], "caution": "Some of these results are doubtful; see the notes after them.", "electron_barrier_eV": 0.06, "hole_barrier_eV": 1.36, "hse06_band_gap_eV": 1.41, "interface_energy_J_per_m2": -0.26, "interface_energy_with_no_reservoir_J_per_m2": 1.19, "values_are": "means over the cells", "cells_without_a_result": 0, "barrier_standard_error_eV": 0.1, "barrier_standard_error_is": "from the 0.14 eV by which such a contact's cells usually scatter", "chemical_potentials_against_the_elements_eV": {"Cd": -0.76, "Se": -0.76, "Zr": -0.57, "Cu": -0.42, "Si": -0.85}, "cells": [{"contact_face": "(10-10)", "contact_strains_percent": [3.0, -5.7], "area_angstrom2": 49.1, "formula": "Cd21Cu16Se25Si8Zr18", "electron_barrier_eV": -0.04, "hole_barrier_eV": 1.46, "interface_energy_J_per_m2": -0.37, "rough_electron_barrier_at_the_opposite_face_eV": -0.23, "depth_of_the_deepest_atom_whose_bonding_differs_from_the_bulks_angstrom": 4.0, "k_mesh": [4, 4, 1], "largest_force_eV_per_angstrom": 0.065, "relaxation_settled": true, "thickest_mixed_layer_angstrom": 0.9, "contact_atoms": 42, "contact_atoms_over_3.6_angstrom_from_the_semiconductors": 28, "structure_from_the_learned_potential": {"lattice_angstrom": [[6.519, 3.764, 0.0], [-6.519, 3.764, 0.0], [0.052, -1.971, 40.695]], "species": ["Cu", "Cu", "Si", "Si", "Zr", "Zr", "Zr", "Zr", "Se", "Se", "Se", "Se", "Cd", "Cd", "Cd", "Se", "Se", "Se", "Cd", "Cd", "Cd", "Se", "Se", "Se", "Cd", "Cd", "Cd", "Se", "Se", "Se", "Cd", "Cd", "Cd", "Se", "Se", "Se", "Cd", "Cd", "Cd", "Se", "Se", "Se", "Cd", "Cd", "Cd", "Se", "Se", "Se", "Cd", "Cd", "Cd", "Se", "Zr", "Zr", "Se", "Se", "Zr", "Zr", "Zr", "Zr", "Si", "Si", "Cu", "Cu", "Zr", "Zr", "Cu", "Cu", "Cu", "Cu", "Cu", "Cu", "Si", "Si", "Zr", "Zr", "Zr", "Zr", "Si", "Si", "Cu", "Cu", "Zr", "Zr", "Cu", "Cu", "Cu", "Cu"], "cartesian_positions_angstrom": [[-0.771, 5.137, -15.138], [2.507, 3.238, -15.132], [-1.979, 3.043, -14.682], [1.28, 1.134, -14.678], [2.003, 6.106, -14.0], [5.224, 4.267, -13.996], [0.322, 3.222, -13.258], [-2.987, 5.075, -13.212], [-0.416, 5.77, -12.681], [2.86, 3.867, -12.601], [-0.656, 1.654, -11.522], [-3.971, 3.442, -11.492], [-6.205, 3.789, -9.558], [-2.07, 3.512, -9.488], [2.218, 3.778, -8.862], [2.364, 1.226, -8.384], [-2.007, 1.125, -8.373], [-0.028, 5.044, -8.598], [2.173, 1.255, -5.757], [-2.173, 1.255, -5.757], [0.0, 5.018, -5.757], [-2.173, 3.764, -4.877], [0.0, 0.0, -4.877], [2.173, 3.764, -4.877], [-2.173, 3.764, -2.212], [0.0, 0.0, -2.212], [2.173, 3.764, -2.212], [2.173, 1.255, -1.332], [-2.173, 1.255, -1.332], [0.0, 5.018, -1.332], [2.173, 1.255, 1.332], [-2.173, 1.255, 1.332], [0.0, 5.018, 1.332], [-2.173, 3.764, 2.212], [0.0, 0.0, 2.212], [2.173, 3.764, 2.212], [-2.173, 3.764, 4.877], [0.0, 0.0, 4.877], [2.173, 3.764, 4.877], [2.173, 1.255, 5.757], [-2.173, 1.255, 5.757], [0.0, 5.018, 5.757], [2.153, 1.27, 8.395], [-2.183, 1.216, 8.382], [0.04, 5.006, 8.432], [-2.18, 3.731, 9.208], [-0.009, 0.006, 9.324], [2.188, 3.772, 9.436], [-3.243, 3.236, 11.619], [0.375, 0.93, 11.814], [2.047, 4.025, 12.132], [-1.492, 5.551, 12.694], [-0.589, 3.258, 13.839], [2.58, 1.385, 13.866], [-1.894, 1.132, 14.662], [-5.162, 2.992, 14.778], [2.053, 4.154, 15.278], [-1.235, 6.051, 15.32], [-2.872, 3.155, 16.318], [0.357, 1.288, 16.339], [-0.284, 3.892, 16.584], [2.955, 1.999, 16.604], [0.915, 5.951, 17.309], [4.157, 4.072, 17.327], [1.647, 3.49, 18.558], [-1.609, 5.365, 18.55], [-4.342, 4.402, 18.575], [-1.078, 2.522, 18.571], [2.986, 5.793, 18.617], [6.24, 3.902, 18.617], [4.184, 4.111, 20.041], [0.927, 5.993, 20.037], [2.979, 2.027, 20.447], [-0.281, 3.91, 20.453], [-2.876, 3.172, 20.868], [0.381, 1.289, 20.868], [2.001, 4.091, 21.947], [-1.26, 5.976, 21.944], [4.601, 4.838, 22.329], [1.341, 6.717, 22.325], [-0.682, 3.203, 22.788], [-3.944, 5.084, 22.777], [-3.217, 2.592, 24.177], [0.043, 0.699, 24.182], [3.812, 3.473, 24.242], [0.554, 5.343, 24.236], [-1.878, 4.91, 24.287], [1.385, 3.01, 24.291]]}, "structure_relaxed_in_r2scan": {"lattice_angstrom": [[6.519, 3.764, 0.0], [-6.519, 3.764, 0.0], [0.058, -1.954, 40.713]], "species": ["Cu", "Cu", "Si", "Si", "Zr", "Zr", "Zr", "Zr", "Se", "Se", "Se", "Se", "Cd", "Cd", "Cd", "Se", "Se", "Se", "Cd", "Cd", "Cd", "Se", "Se", "Se", "Cd", "Cd", "Cd", "Se", "Se", "Se", "Cd", "Cd", "Cd", "Se", "Se", "Se", "Cd", "Cd", "Cd", "Se", "Se", "Se", "Cd", "Cd", "Cd", "Se", "Se", "Se", "Cd", "Cd", "Cd", "Se", "Zr", "Zr", "Se", "Se", "Zr", "Zr", "Zr", "Zr", "Si", "Si", "Cu", "Cu", "Zr", "Zr", "Cu", "Cu", "Cu", "Cu", "Cu", "Cu", "Si", "Si", "Zr", "Zr", "Zr", "Zr", "Si", "Si", "Cu", "Cu", "Zr", "Zr", "Cu", "Cu", "Cu", "Cu"], "cartesian_positions_angstrom": [[-0.756, 5.129, -15.177], [2.518, 3.23, -15.181], [-1.959, 3.059, -14.696], [1.296, 1.154, -14.698], [2.016, 6.129, -14.06], [5.244, 4.279, -14.052], [0.333, 3.219, -13.224], [-2.978, 5.087, -13.193], [-0.404, 5.778, -12.692], [2.874, 3.888, -12.63], [-0.662, 1.642, -11.501], [-3.982, 3.446, -11.492], [-6.216, 3.775, -9.559], [-2.075, 3.482, -9.536], [2.204, 3.759, -8.836], [2.36, 1.209, -8.363], [-2.022, 1.11, -8.355], [-0.043, 5.03, -8.572], [2.173, 1.255, -5.757], [-2.173, 1.255, -5.757], [0.0, 5.018, -5.757], [-2.173, 3.764, -4.877], [0.0, 0.0, -4.877], [2.173, 3.764, -4.877], [-2.173, 3.764, -2.212], [0.0, 0.0, -2.212], [2.173, 3.764, -2.212], [2.173, 1.255, -1.332], [-2.173, 1.255, -1.332], [0.0, 5.018, -1.332], [2.173, 1.255, 1.332], [-2.173, 1.255, 1.332], [0.0, 5.018, 1.332], [-2.173, 3.764, 2.212], [0.0, 0.0, 2.212], [2.173, 3.764, 2.212], [-2.173, 3.764, 4.877], [0.0, 0.0, 4.877], [2.173, 3.764, 4.877], [2.173, 1.255, 5.757], [-2.173, 1.255, 5.757], [0.0, 5.018, 5.757], [2.144, 1.256, 8.408], [-2.202, 1.23, 8.394], [0.022, 5.006, 8.444], [-2.191, 3.734, 9.218], [-0.031, 0.004, 9.309], [2.171, 3.759, 9.411], [-3.269, 3.127, 11.648], [0.421, 0.823, 11.85], [2.008, 4.01, 12.12], [-1.479, 5.54, 12.677], [-0.591, 3.263, 13.879], [2.607, 1.392, 13.904], [-1.894, 1.13, 14.716], [-5.149, 3.007, 14.816], [2.043, 4.155, 15.291], [-1.223, 6.031, 15.319], [-2.846, 3.189, 16.346], [0.378, 1.308, 16.362], [-0.272, 3.887, 16.602], [2.961, 2.008, 16.61], [0.918, 5.979, 17.309], [4.17, 4.102, 17.306], [1.651, 3.504, 18.555], [-1.62, 5.382, 18.546], [-4.342, 4.393, 18.588], [-1.077, 2.508, 18.585], [2.985, 5.797, 18.61], [6.238, 3.902, 18.617], [4.186, 4.125, 20.036], [0.933, 6.0, 20.032], [2.977, 2.023, 20.45], [-0.282, 3.905, 20.444], [-2.874, 3.168, 20.874], [0.384, 1.286, 20.873], [1.999, 4.097, 21.944], [-1.258, 5.982, 21.935], [4.602, 4.843, 22.338], [1.344, 6.723, 22.334], [-0.669, 3.208, 22.792], [-3.93, 5.086, 22.787], [-3.226, 2.593, 24.18], [0.033, 0.704, 24.182], [3.814, 3.472, 24.24], [0.556, 5.344, 24.232], [-1.864, 4.904, 24.284], [1.393, 3.006, 24.291]]}}, {"contact_face": "(11-20)", "contact_strains_percent": [-0.9, -5.7], "area_angstrom2": 81.8, "formula": "Cd35Cu34Se43Si16Zr31", "electron_barrier_eV": 0.15, "hole_barrier_eV": 1.26, "interface_energy_J_per_m2": -0.15, "rough_electron_barrier_at_the_opposite_face_eV": -0.48, "k_mesh": [4, 4, 1], "largest_force_eV_per_angstrom": 0.036, "relaxation_settled": true, "thickest_mixed_layer_angstrom": 0.0, "contact_atoms": 81, "contact_atoms_over_3.6_angstrom_from_the_semiconductors": 58, "structure_from_the_learned_potential": {"lattice_angstrom": [[6.519, 3.764, 0.0], [-8.692, 7.528, 0.0], [0.904, -5.329, 42.851]], "species": ["Cu", "Cu", "Cu", "Cu", "Cu", "Cu", "Cu", "Si", "Cu", "Si", "Si", "Si", "Zr", "Zr", "Cu", "Zr", "Zr", "Cu", "Zr", "Zr", "Zr", "Se", "Se", "Se", "Se", "Se", "Se", "Cd", "Cd", "Cd", "Cd", "Cd", "Se", "Se", "Se", "Se", "Se", "Cd", "Cd", "Cd", "Cd", "Cd", "Se", "Se", "Se", "Se", "Se", "Cd", "Cd", "Cd", "Cd", "Cd", "Se", "Se", "Se", "Se", "Se", "Cd", "Cd", "Cd", "Cd", "Cd", "Se", "Se", "Se", "Se", "Se", "Cd", "Cd", "Cd", "Cd", "Cd", "Se", "Se", "Se", "Se", "Se", "Cd", "Cd", "Cd", "Cd", "Cd", "Se", "Se", "Se", "Se", "Se", "Cd", "Cd", "Cd", "Cd", "Se", "Cd", "Se", "Se", "Se", "Se", "Se", "Se", "Zr", "Zr", "Zr", "Zr", "Zr", "Zr", "Cu", "Cu", "Cu", "Cu", "Cu", "Cu", "Cu", "Cu", "Si", "Si", "Si", "Si", "Zr", "Zr", "Zr", "Zr", "Zr", "Zr", "Cu", "Cu", "Cu", "Cu", "Cu", "Cu", "Cu", "Cu", "Si", "Si", "Si", "Si", "Zr", "Zr", "Zr", "Zr", "Zr", "Zr", "Cu", "Cu", "Cu", "Cu", "Cu", "Cu", "Cu", "Cu", "Si", "Si", "Si", "Si", "Zr", "Zr", "Zr", "Zr", "Zr", "Zr"], "cartesian_positions_angstrom": [[-5.195, 7.993, -16.611], [-1.819, 9.891, -16.604], [1.494, 4.005, -15.974], [-3.139, 4.46, -15.902], [-1.713, 2.148, -15.943], [0.192, 6.451, -15.803], [-0.775, 4.339, -15.195], [5.906, 3.972, -15.15], [2.499, 6.004, -15.117], [2.605, 2.155, -15.025], [-4.24, 6.38, -14.969], [-0.958, 8.362, -14.778], [-3.545, 8.929, -14.552], [-6.808, 7.182, -14.117], [-2.315, 3.132, -13.786], [0.306, 2.464, -13.708], [-1.906, 6.038, -13.61], [0.848, 5.245, -13.556], [1.471, 8.024, -13.492], [3.828, 4.152, -13.421], [-1.566, 8.91, -11.994], [-4.197, 9.293, -12.044], [0.037, 0.487, -12.003], [1.724, 3.789, -11.853], [-2.871, 4.207, -11.831], [-5.742, 6.262, -11.775], [-0.122, 6.657, -11.68], [-4.478, 7.567, -9.653], [0.034, 0.164, -9.323], [-2.27, 3.797, -9.221], [2.134, 3.777, -9.207], [0.082, 7.496, -9.055], [2.219, 1.275, -8.422], [-4.372, 5.156, -8.4], [-2.211, 8.813, -8.794], [4.322, 5.043, -8.466], [-0.064, 4.974, -8.371], [2.173, 1.255, -5.757], [-4.346, 5.018, -5.757], [-2.173, 8.782, -5.757], [4.346, 5.018, -5.757], [0.0, 5.018, -5.757], [-4.346, 7.528, -4.877], [-2.173, 3.764, -4.877], [0.0, 7.528, -4.877], [0.0, 0.0, -4.877], [2.173, 3.764, -4.877], [-4.346, 7.528, -2.212], [-2.173, 3.764, -2.212], [0.0, 7.528, -2.212], [0.0, 0.0, -2.212], [2.173, 3.764, -2.212], [2.173, 1.255, -1.332], [-4.346, 5.018, -1.332], [-2.173, 8.782, -1.332], [4.346, 5.018, -1.332], [0.0, 5.018, -1.332], [2.173, 1.255, 1.332], [-4.346, 5.018, 1.332], [-2.173, 8.782, 1.332], [4.346, 5.018, 1.332], [0.0, 5.018, 1.332], [-4.346, 7.528, 2.212], [-2.173, 3.764, 2.212], [0.0, 7.528, 2.212], [0.0, 0.0, 2.212], [2.173, 3.764, 2.212], [-4.346, 7.528, 4.877], [-2.173, 3.764, 4.877], [0.0, 7.528, 4.877], [0.0, 0.0, 4.877], [2.173, 3.764, 4.877], [2.173, 1.255, 5.757], [-4.346, 5.018, 5.757], [-2.173, 8.782, 5.757], [4.346, 5.018, 5.757], [0.0, 5.018, 5.757], [2.024, 1.227, 8.396], [-4.255, 5.008, 8.388], [-2.147, 8.822, 8.45], [4.328, 4.996, 8.446], [0.077, 4.991, 8.389], [-4.407, 7.553, 9.003], [0.086, 7.518, 9.224], [-0.041, 0.003, 9.45], [-2.12, 3.765, 9.396], [2.181, 3.742, 9.499], [-1.028, 10.263, 11.758], [-4.969, 7.337, 11.635], [-0.318, 6.708, 11.761], [1.518, 4.697, 11.9], [-2.459, 8.069, 12.106], [-2.498, 3.723, 12.056], [3.221, 4.761, 14.292], [1.299, 8.113, 14.42], [-0.048, 2.972, 14.476], [-1.903, 6.139, 14.696], [-5.309, 8.348, 14.72], [-2.026, 10.292, 14.754], [-2.67, 3.581, 15.089], [0.696, 5.535, 15.117], [-1.082, 0.955, 16.028], [2.222, 2.837, 16.023], [-0.902, 8.264, 16.054], [-4.208, 6.338, 16.057], [-3.693, 9.294, 16.324], [-6.947, 7.448, 16.345], [-0.314, 3.431, 17.187], [-1.653, 5.742, 17.174], [1.609, 7.61, 17.211], [2.928, 5.331, 17.25], [-2.612, 3.648, 17.814], [0.638, 5.525, 17.819], [4.069, 3.362, 17.914], [0.811, 1.48, 17.913], [-2.785, 7.708, 17.918], [-6.051, 5.829, 17.935], [-5.332, 8.361, 18.588], [-2.08, 10.24, 18.588], [1.728, 3.643, 19.299], [-1.525, 1.766, 19.298], [-0.447, 7.411, 19.288], [-3.703, 5.533, 19.286], [-0.994, 4.588, 19.609], [2.279, 6.471, 19.625], [1.045, 1.069, 20.371], [4.305, 2.952, 20.372], [-3.024, 8.119, 20.359], [-6.286, 6.238, 20.366], [-2.085, 10.25, 21.208], [-5.339, 8.367, 21.206], [-1.904, 6.17, 21.216], [1.36, 8.06, 21.22], [-0.078, 3.01, 21.238], [3.189, 4.892, 21.237], [0.641, 5.535, 21.863], [-2.618, 3.651, 21.894], [-0.982, 8.333, 22.557], [-4.23, 6.46, 22.562], [5.511, 4.625, 22.605], [2.254, 2.743, 22.593], [-3.715, 9.307, 22.898], [-6.966, 7.427, 22.887], [-1.666, 5.751, 23.663], [1.606, 7.64, 23.661], [2.949, 5.305, 23.69], [-0.314, 3.414, 23.698], [-2.602, 3.618, 24.549], [0.655, 5.504, 24.49], [4.04, 3.381, 24.55], [0.818, 1.496, 24.545], [-2.772, 7.702, 24.508], [-6.048, 5.823, 24.478], [-2.085, 10.247, 25.072], [-5.327, 8.354, 25.092], [-1.473, 1.73, 25.96], [1.707, 3.627, 25.955], [-3.729, 5.546, 25.849], [-0.416, 7.416, 25.844]]}, "structure_relaxed_in_r2scan": {"lattice_angstrom": [[6.519, 3.764, 0.0], [-8.692, 7.528, 0.0], [0.914, -5.305, 42.868]], "species": ["Cu", "Cu", "Cu", "Cu", "Cu", "Cu", "Cu", "Si", "Cu", "Si", "Si", "Si", "Zr", "Zr", "Cu", "Zr", "Zr", "Cu", "Zr", "Zr", "Zr", "Se", "Se", "Se", "Se", "Se", "Se", "Cd", "Cd", "Cd", "Cd", "Cd", "Se", "Se", "Se", "Se", "Se", "Cd", "Cd", "Cd", "Cd", "Cd", "Se", "Se", "Se", "Se", "Se", "Cd", "Cd", "Cd", "Cd", "Cd", "Se", "Se", "Se", "Se", "Se", "Cd", "Cd", "Cd", "Cd", "Cd", "Se", "Se", "Se", "Se", "Se", "Cd", "Cd", "Cd", "Cd", "Cd", "Se", "Se", "Se", "Se", "Se", "Cd", "Cd", "Cd", "Cd", "Cd", "Se", "Se", "Se", "Se", "Se", "Cd", "Cd", "Cd", "Cd", "Se", "Cd", "Se", "Se", "Se", "Se", "Se", "Se", "Zr", "Zr", "Zr", "Zr", "Zr", "Zr", "Cu", "Cu", "Cu", "Cu", "Cu", "Cu", "Cu", "Cu", "Si", "Si", "Si", "Si", "Zr", "Zr", "Zr", "Zr", "Zr", "Zr", "Cu", "Cu", "Cu", "Cu", "Cu", "Cu", "Cu", "Cu", "Si", "Si", "Si", "Si", "Zr", "Zr", "Zr", "Zr", "Zr", "Zr", "Cu", "Cu", "Cu", "Cu", "Cu", "Cu", "Cu", "Cu", "Si", "Si", "Si", "Si", "Zr", "Zr", "Zr", "Zr", "Zr", "Zr"], "cartesian_positions_angstrom": [[-5.179, 7.968, -16.65], [-1.831, 9.87, -16.608], [1.533, 3.991, -15.936], [-3.122, 4.455, -15.912], [-1.722, 2.117, -15.925], [0.178, 6.429, -15.816], [-0.767, 4.289, -15.194], [5.899, 3.939, -15.099], [2.481, 6.064, -15.126], [2.604, 2.047, -15.078], [-4.258, 6.399, -14.995], [-0.97, 8.341, -14.818], [-3.542, 8.911, -14.45], [-6.834, 7.137, -14.085], [-2.325, 3.137, -13.749], [0.314, 2.397, -13.696], [-1.942, 6.015, -13.664], [0.84, 5.232, -13.573], [1.459, 8.038, -13.517], [3.616, 4.123, -13.615], [-1.555, 8.936, -11.992], [-4.153, 9.391, -11.936], [0.183, 0.486, -11.93], [1.676, 3.782, -11.859], [-2.928, 4.266, -11.824], [-5.719, 6.261, -11.74], [-0.167, 6.663, -11.715], [-4.46, 7.588, -9.647], [0.066, 0.103, -9.277], [-2.238, 3.799, -9.265], [2.144, 3.79, -9.227], [0.085, 7.534, -9.112], [2.235, 1.296, -8.392], [-4.346, 5.154, -8.385], [-2.212, 8.794, -8.62], [4.343, 5.044, -8.456], [-0.048, 4.998, -8.367], [2.173, 1.255, -5.757], [-4.346, 5.018, -5.757], [-2.173, 8.782, -5.757], [4.346, 5.018, -5.757], [0.0, 5.018, -5.757], [-4.346, 7.528, -4.877], [-2.173, 3.764, -4.877], [0.0, 7.528, -4.877], [0.0, 0.0, -4.877], [2.173, 3.764, -4.877], [-4.346, 7.528, -2.212], [-2.173, 3.764, -2.212], [0.0, 7.528, -2.212], [0.0, 0.0, -2.212], [2.173, 3.764, -2.212], [2.173, 1.255, -1.332], [-4.346, 5.018, -1.332], [-2.173, 8.782, -1.332], [4.346, 5.018, -1.332], [0.0, 5.018, -1.332], [2.173, 1.255, 1.332], [-4.346, 5.018, 1.332], [-2.173, 8.782, 1.332], [4.346, 5.018, 1.332], [0.0, 5.018, 1.332], [-4.346, 7.528, 2.212], [-2.173, 3.764, 2.212], [0.0, 7.528, 2.212], [0.0, 0.0, 2.212], [2.173, 3.764, 2.212], [-4.346, 7.528, 4.877], [-2.173, 3.764, 4.877], [0.0, 7.528, 4.877], [0.0, 0.0, 4.877], [2.173, 3.764, 4.877], [2.173, 1.255, 5.757], [-4.346, 5.018, 5.757], [-2.173, 8.782, 5.757], [4.346, 5.018, 5.757], [0.0, 5.018, 5.757], [2.046, 1.247, 8.41], [-4.26, 4.991, 8.396], [-2.137, 8.851, 8.435], [4.318, 5.02, 8.444], [0.078, 4.996, 8.397], [-4.376, 7.556, 8.945], [0.058, 7.528, 9.22], [-0.04, 0.027, 9.418], [-2.117, 3.771, 9.372], [2.19, 3.76, 9.504], [-0.928, 10.218, 11.636], [-4.894, 7.31, 11.584], [-0.454, 6.686, 11.761], [1.484, 4.765, 11.902], [-2.494, 8.188, 12.218], [-2.478, 3.773, 12.08], [3.22, 4.744, 14.31], [1.291, 8.143, 14.416], [-0.06, 3.007, 14.592], [-1.87, 6.088, 14.77], [-5.316, 8.346, 14.788], [-2.048, 10.264, 14.844], [-2.724, 3.559, 15.13], [0.759, 5.587, 15.183], [-1.087, 0.927, 16.079], [2.252, 2.82, 16.077], [-0.894, 8.265, 16.089], [-4.216, 6.342, 16.09], [-3.699, 9.286, 16.406], [-6.948, 7.432, 16.418], [-0.303, 3.429, 17.185], [-1.649, 5.736, 17.223], [1.629, 7.596, 17.265], [2.93, 5.339, 17.288], [-2.598, 3.642, 17.833], [0.645, 5.52, 17.841], [4.076, 3.357, 17.975], [0.817, 1.478, 17.949], [-2.783, 7.704, 17.955], [-6.039, 5.819, 17.985], [-5.326, 8.354, 18.621], [-2.066, 10.237, 18.607], [1.736, 3.652, 19.308], [-1.528, 1.765, 19.307], [-0.432, 7.404, 19.301], [-3.703, 5.518, 19.303], [-0.987, 4.584, 19.61], [2.282, 6.466, 19.644], [1.045, 1.068, 20.397], [4.308, 2.947, 20.408], [-3.013, 8.115, 20.39], [-6.279, 6.236, 20.401], [-2.078, 10.247, 21.223], [-5.336, 8.362, 21.226], [-1.896, 6.167, 21.238], [1.365, 8.049, 21.25], [-0.07, 3.011, 21.253], [3.194, 4.893, 21.265], [0.643, 5.531, 21.877], [-2.613, 3.652, 21.891], [-0.974, 8.33, 22.573], [-4.229, 6.451, 22.571], [5.523, 4.629, 22.611], [2.258, 2.741, 22.601], [-3.71, 9.303, 22.899], [-6.963, 7.418, 22.898], [-1.664, 5.756, 23.676], [1.607, 7.637, 23.68], [2.956, 5.296, 23.715], [-0.3, 3.412, 23.71], [-2.589, 3.621, 24.543], [0.651, 5.509, 24.506], [4.062, 3.366, 24.559], [0.825, 1.482, 24.571], [-2.785, 7.706, 24.525], [-6.036, 5.821, 24.518], [-2.069, 10.232, 25.088], [-5.327, 8.346, 25.101], [-1.476, 1.742, 25.955], [1.736, 3.631, 25.95], [-3.699, 5.529, 25.866], [-0.445, 7.412, 25.851]]}}], "notes_on_the_results": {"notes": ["in cells 1 and 2 the two interfaces together are rich in the semiconductor's anions, as the search could choose among a face's endings and add atoms; a real contact with fewer to draw on could have another barrier", "at electron barriers under 0.16 eV the Fermi level is inside r²SCAN's own conduction band, whose electrons may hold the barrier up", "a negative interface energy may mean that the two crystals gain by reacting, or may come from where a free chemical potential was put in its range. The barrier is that of the arrangements found, and another search could give a different one", "the search could add or remove atoms at the chemical potentials given, as if from a reservoir, and the interface energy includes what that gained; had the two crystals been their only source, with pure elements left over, the same cells would give 1.19 J/m², or less if those elements reacted in turn", "the calculated gap is 0.2 to 0.4 eV narrower than the measured one"]}, "run_times": ["structure search with the learned potential PET-MAD, 2 runs (88 to 159 atoms): 857 to 1,265 s each on 16 vCPUs (AMD EPYC).", "r²SCAN relaxation in our DFT code, 2 runs (88 to 159 atoms): 109 to 373 s each on 16 vCPUs (AMD EPYC, Intel Xeon).", "r²SCAN single point in our DFT code (88 atoms): 572 s on 16 vCPUs (Intel Xeon).", "r²SCAN single point in our DFT code (159 atoms): 235 s on 60 vCPUs (AMD EPYC)."]}